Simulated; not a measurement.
{"formula": "Ag2SiTeS4", "space_group": "P1", "property": "surface energy and band edges", "of": {"face": "(1 1 -2)", "terminations": ["Te, with S at 1.05 Å beneath it as cut", "SiS, with Ag at 0.25 Å beneath it as cut"]}, "method": {"name": "r²SCAN+rVV10 on a slab", "program": "dft"}, "notes": ["The cut breaks 5.1 Ag–S (2.63 to 2.93 Å), 3.4 Te–S (2.51 to 2.82 Å) and 1.7 Si–S (2.11 Å) bonds per nm², for the two new faces together.", "The slab's two sides differ, so its energy and stress are their means, and any pair of numbers is in the order of the terminations.", "The slab is bare and stoichiometric. A learned potential (PET-OMat) chose its cut.", "The values leave out spin–orbit coupling.", "The remaining notes are on the crystal's structure and ground state.", "r²SCAN+rVV10 puts Cu's and Ag's filled d levels too high, so such a compound's gap is typically 0.6 to 1.1 eV too narrow, and can close."], "caution": "Some of these results are doubtful; see the notes after them.", "values": {"mean_surface_energy_J_per_m2": null, "ionisation_energy_eV": null, "electron_affinity_eV": null}, "structure": {"cell": {"a": 5.889, "b": 6.099, "c": 6.339, "alpha": 107.43, "beta": 114.64, "gamma": 106.56}, "sites": [["Ag", "1a", 0, 0, 0], ["Ag", "1a", -0.0415, 0.314, 0.5721], ["Si", "1a", 0.3673, 0.8743, 0.6655], ["Te", "1a", 0.6121, 0.4493, 0.2135], ["S", "1a", 0.0026, -0.1126, 0.3839], ["S", "1a", 0.3082, 0.8227, 0.9568], ["S", "1a", 0.4356, 0.5498, 0.5313], ["S", "1a", 0.7343, 0.2305, 0.8412]], "relaxed_in": "r²SCAN+rVV10", "starting_structure": "a calculated one from the Alexandria database", "slab": {"atoms": 48, "thickness_A": 17.9, "surface_cell": {"a": 6.11, "b": 9.61, "gamma": 96.4}}}, "ground_state": {"method": "r²SCAN+rVV10", "program": "dft", "energy_above_hull_meV_per_atom": 59, "magnetic_order": "none"}, "notes_on_the_results": {"notes": ["As cut, the slab has an electric field inside, from a polar cut or from charge that passes between its sides, and it wasn't relaxed. Another termination of this face needn't have one. Such a field tilts a slab's levels, and makes its energy depend on its thickness. So its figures are unreliable, and none is given as a value.", "The remaining notes are on the crystal's structure and ground state.", "The crystal's relaxation moved far from the starting structure."], "on_the_method": {"known_error": "None applies, since it gives no value."}}, "run_times": {"this_property": ["The learned potential PET-OMat, first guess at the structure, which DFT may not use (8 atoms): 9 s on 4 vCPUs (AMD EPYC).", "The learned potential PET-OMat, screening and relaxations of candidate slabs, 5 runs (at most 128 atoms): from 56 s (1 face) to 3.7 min (13 faces) on 16 vCPUs, summing to 8.2 min.", "r²SCAN+rVV10 single point, 23 runs: from 10 s (16 atoms, 40 k-points) to 7.4 min (64 atoms, 45 k-points, cell with vacuum) on 16 vCPUs, summing to 34 min.", "r²SCAN+rVV10 single point, 5 runs (8 atoms): from 14 s (80 k-points) to 31 s (108 k-points) on 4 vCPUs (Intel Xeon), summing to 2.0 min.", "r²SCAN+rVV10 relaxation in a fixed cell (48 atoms, 6 k-points, cell with vacuum, 14 steps): 2.1 min on 16 vCPUs (Intel Xeon).", "r²SCAN+rVV10 single point with band energies, 2 runs (8 atoms, bands at 1 k-point): 13 s (4×4×4 k-mesh) and 16 s (100 k-points) on 4 vCPUs (Intel Xeon).", "HSE06 single point with band energies (8 atoms, 100 k-points, bands at 7 k-points): 22 s on 16 vCPUs (AMD EPYC).", "Together these used 12 vCPU-hours.", "These runs were for 9 cuts of its faces together."]}}